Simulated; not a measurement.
{"formula": "Ta2Ni3Ga", "space_group": "P6_3/mmc", "property": "electric field gradients and quadrupole couplings", "method": {"name": "r²SCAN", "program": "our DFT code", "known_error": "In our tests on 74 crystals, none a known magnet or with a U, 83 quadrupole couplings lay typically 10% from the measured ones, but small ones can be far off, and in four salts with nearly degenerate d orbitals Fe's Mössbauer splittings were mostly 1.6 to 3 times too large."}, "notes": ["The gradients are for atoms at rest. Vzz is the tensor's principal value of largest size. A coupling is the size of eQVzz/h, for the isotope's tabulated quadrupole moment Q (Stone, IAEA, INDC(NDS)-0833, 2021).", "Spin–orbit coupling is left out, which can move the gradients at and beside Ta. In our tests it moved some heavy elements' by next to nothing, and Bi's in Bi₂Se₃ by over half.", "The gradient at Ni is less sure than the known error says. In our repeats of gradients over 0.3 × 10²¹ V/m² that passed our other checks, our DFT code's and VASP's sizes differed by over a quarter at 17 of 48 sites of Ni and 12 of 44 of Ir, against 4% of all others.", "The gradients are those of the magnetic state, whose order, uneven filling of the orbitals or slight distortion can give a site a gradient or an asymmetry that the structure's symmetry forbids. Where it makes a site's atoms differ, the largest is given. An NQR line leaves out the hyperfine field of that order, which would split it.", "The remaining notes are on the crystal's structure and ground state.", "The magnetic orders were compared without spin–orbit coupling, which is strong on Ta, and can change which is lowest."], "caution": "Some of these results are doubtful; see the notes after them.", "structure": {"cell": {"a": 4.866, "c": 7.732}, "sites": [["Ta", "4f", "1/3", "2/3", 0.0634], ["Ni", "6h", 0.829, 0.658, 0.25], ["Ga", "2a", 0, 0, 0]], "relaxed_in": "r²SCAN", "starting_structure": "a calculated one from the Materials Project"}, "values": {"sites": {"Ta": {"Vzz_1e21_V_per_m2": -4.46, "asymmetry": 0.0, "isotope": "181Ta", "quadrupole_coupling_size_MHz": 342, "highest_NQR_line_MHz": 73.2}, "Ni": {"Vzz_1e21_V_per_m2": -1.15, "asymmetry": 0.64, "isotope": "61Ni", "quadrupole_coupling_size_MHz": 4.5, "highest_NQR_line_MHz": 2.4}, "Ga": {"Vzz_1e21_V_per_m2": -1.93, "asymmetry": 0.0, "Vzz_axis": "along c", "isotope": "69Ga", "quadrupole_coupling_size_MHz": 7.97, "highest_NQR_line_MHz": 3.99}}}, "ground_state": {"method": "r²SCAN", "program": "our DFT code", "energy_above_hull_meV_per_atom": 32, "magnetic_order": "ferromagnetic"}, "notes_on_the_results": {"notes": ["By Löwdin's projections, Ga's p orbital along the axis of Vzz holds 0.97 electrons, and the two across it 0.97 each on average. These counts move charge from anions to cations, so they compare only between sites with like neighbours, and to about 0.03 electron. In our tests an imbalance of under 0.2 electron followed the gradient poorly.", "At Ta and Ni, a coarser mesh of k-points may change the gradient by up to a quarter, or by 0.04 × 10²¹ V/m² where it is small.", "The remaining notes are on the crystal's structure and ground state.", "DFT often gives a metal weak moments that the real one lacks, so this one's may not be real."]}, "run_times": {"this_property": ["Our DFT code, r²SCAN single point with electric field gradients, 2 runs (12 atoms, spin-polarised): 22 s (700 k-points) and 44 s (1,521 k-points) on 16 vCPUs (AMD EPYC).", "Our DFT code, r²SCAN single point (12 atoms, 700 k-points, spin-polarised): 31 s on 16 vCPUs (AMD EPYC).", "Together these used 26 vCPU-minutes."]}}